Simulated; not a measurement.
{"formula": "C8H2Cl2N2O2", "space_group": "Pnma", "property": "electric field gradients and quadrupole couplings", "method": {"name": "r²SCAN+rVV10", "program": "dft", "known_error": "In our tests on 74 crystals, 83 quadrupole couplings of various elements lay typically 10% from the measured ones, and within 25% four times in five, though small ones can be far off."}, "notes": ["The gradients are for atoms at rest. Vzz is the tensor's principal value of largest size. A coupling is the size of eQVzz/h, for the isotope's tabulated quadrupole moment Q (Stone, IAEA, INDC(NDS)-0833, 2021). A site's number counts its element's sites in the structure's order.", "Our tests had no ²H, and no ¹⁴N in a molecule. Where water or a CH₃, NH₃ or NH₄ group turns, a measured coupling is an average, and can be far smaller.", "The remaining notes are on the crystal's structure and ground state.", "In a crystal of molecules, the gap in r²SCAN+rVV10 was typically 35 to 45% narrower than by G₀W₀ in our tests."], "caution": "Some of these results are doubtful; see the notes after them.", "structure": {"cell": {"a": 16.314, "b": 6.235, "c": 8.446}, "sites": [["C", "4c", 0.0321, 0.25, 0.1045], ["C", "4c", 0.2778, 0.25, 0.4658], ["C", "4c", 0.3084, 0.25, 0.3093], ["C", "4c", 0.3308, 0.25, 0.5955], ["C", "4c", 0.3935, 0.25, 0.2892], ["C", "4c", 0.4166, 0.25, 0.5755], ["C", "4c", 0.4256, 0.25, 0.1343], ["C", "4c", 0.4468, 0.25, 0.4208], ["H", "4c", 0.203, 0.25, 0.195], ["H", "4c", 0.4496, 0.25, 0.801], ["O", "4c", 0.263, 0.25, 0.1792], ["O", "4c", 0.4713, 0.25, 0.6915], ["N", "4c", 0.1017, 0.25, 0.1295], ["N", "4c", 0.452, 0.25, 0.0075], ["Cl", "4c", 0.174, 0.25, 0.4932], ["Cl", "4c", 0.2932, 0.25, 0.7844]], "relaxed_in": "r²SCAN+rVV10", "starting_structure": "a measured one from the Crystallography Open Database"}, "values": {"sites": {"C1": {"Vzz_1e21_V_per_m2": -3.55, "asymmetry": 0.06}, "C2": {"Vzz_1e21_V_per_m2": 2.51, "asymmetry": 0.79}, "C3": {"Vzz_1e21_V_per_m2": -2.39, "asymmetry": 0.01}, "C4": {"Vzz_1e21_V_per_m2": 2.62, "asymmetry": 0.69}, "C5": {"Vzz_1e21_V_per_m2": 1.11, "asymmetry": 0.87}, "C6": {"Vzz_1e21_V_per_m2": -2.41, "asymmetry": 0.0}, "C7": {"Vzz_1e21_V_per_m2": -3.48, "asymmetry": 0.08}, "C8": {"Vzz_1e21_V_per_m2": 1.22, "asymmetry": 0.63}, "H1": {"Vzz_1e21_V_per_m2": 3.08, "asymmetry": 0.11, "isotope": "2H", "quadrupole_coupling_size_MHz": 0.213, "highest_NQR_line_MHz": 0.165}, "H2": {"Vzz_1e21_V_per_m2": 3.05, "asymmetry": 0.11, "isotope": "2H", "quadrupole_coupling_size_MHz": 0.211, "highest_NQR_line_MHz": 0.164}, "O1": {"Vzz_1e21_V_per_m2": 15.4, "asymmetry": 0.51, "isotope": "17O", "quadrupole_coupling_size_MHz": 9.51, "highest_NQR_line_MHz": 2.73}, "O2": {"Vzz_1e21_V_per_m2": 15.4, "asymmetry": 0.48, "isotope": "17O", "quadrupole_coupling_size_MHz": 9.52, "highest_NQR_line_MHz": 2.74}, "N1": {"Vzz_1e21_V_per_m2": -6.89, "asymmetry": 0.29, "isotope": "14N", "quadrupole_coupling_size_MHz": 3.41, "highest_NQR_line_MHz": 2.8}, "N2": {"Vzz_1e21_V_per_m2": -7.1, "asymmetry": 0.23, "isotope": "14N", "quadrupole_coupling_size_MHz": 3.51, "highest_NQR_line_MHz": 2.83}, "Cl1": {"Vzz_1e21_V_per_m2": 37.2, "asymmetry": 0.15, "Vzz_axis": "towards a neighbouring C", "isotope": "35Cl", "quadrupole_coupling_size_MHz": 73.6, "highest_NQR_line_MHz": 36.9}, "Cl2": {"Vzz_1e21_V_per_m2": 37.0, "asymmetry": 0.18, "Vzz_axis": "towards a neighbouring C", "isotope": "35Cl", "quadrupole_coupling_size_MHz": 73.0, "highest_NQR_line_MHz": 36.7}}}, "ground_state": {"method": "r²SCAN+rVV10", "program": "dft", "energy_above_hull_meV_per_atom": 306, "magnetic_order": "none"}, "notes_on_the_results": {"notes": ["By Löwdin's projections, Cl1's p orbital along the axis of Vzz holds 1.24 electrons, and the two across it 1.92 each on average; Cl2's p orbital along the axis of Vzz holds 1.24 electrons, and the two across it 1.92 each on average. These counts move charge from anions to cations, so they compare only between sites with like neighbours, and to about 0.03 electron. In our tests such counts followed large changes of a gradient, but not always those of about 10%.", "Where the asymmetry is near 1, Vzz's sign and axis say little.", "The remaining notes are on the crystal's structure and ground state.", "Its volume ends 6% smaller than in the measured structure from which it began. The calculation leaves out thermal and zero-point expansion."]}, "run_times": {"this_property": ["r²SCAN+rVV10 single point with electric field gradients (64 atoms, 48 k-points): 29 s on 16 vCPUs (Intel Xeon).", "r²SCAN+rVV10 single point (64 atoms, 48 k-points): 66 s on 16 vCPUs (Intel Xeon).", "Together these used 25 vCPU-minutes."]}}